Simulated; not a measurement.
{"formula": "Y2Zn2Ga", "space_group": "Cmmm", "property": "Bader charges", "method": {"name": "r²SCAN, with Bader's analysis of the density", "program": "our DFT code", "known_error": "In our tests on over 100 crystals, our DFT code's and VASP's mean charges of an element differed by 0.01 e in the median, and by about 0.3 e at most, in perchlorates, where our DFT code's match a calculation with all the electrons."}, "notes": ["A Bader charge is not an oxidation state: in a salt it's usually smaller, and in an alloy it also counts how the atoms share the space.", "Our own script averages the atoms' charges, and gives any maximum of the density on a bond between two like atoms of a non-metal or metalloid to those atoms.", "Electrons between the atoms, as in an electride, count as an atom's unless the density has a maximum there."], "values": {"mean_charges_e": {"Y": 1.52, "Zn": -0.88, "Ga": -1.28}, "mean_basin_volumes_Å3": {"Y": 17.0, "Zn": 21.1, "Ga": 28.7}}, "structure": {"cell": {"a": 4.326, "b": 13.639, "c": 3.555}, "sites": [["Y", "4i", 0, 0.1197, 0], ["Zn", "4j", 0, 0.2985, 0.5], ["Ga", "2c", 0.5, 0, 0.5]], "relaxed_in": "r²SCAN", "starting_structure": "a calculated one from the Alexandria database"}, "ground_state": {"method": "r²SCAN", "program": "our DFT code", "energy_above_hull_meV_per_atom": 95, "magnetic_order": "none"}, "run_times": {"this_property": ["Our DFT code, r²SCAN single point with Bader charges (5 atoms, 864 k-points): 29 s on 4 vCPUs (Intel Xeon)."]}}